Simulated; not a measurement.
{"film": "amorphous In–Ga–Zn oxide (In:Ga:Zn = 4:2:3)", "defect": "an oxygen vacancy", "method": "Plane-wave PAW DFT in VASP 6.6.1, with the potentials In_d, Ga_d_GW, Zn, O and H, at 450 eV, in a periodic amorphous cell of about 72 metal atoms, made self-consistent at the one k-point (¼, ¼, ¼). Each run begins with a rough one in PBEsol, which in a charged cell gives a BRMIX warning, as it starts from neutral atoms. Every run is a single point at a structure that r²SCAN relaxed in our DFT code, in a cell that a learned potential had quenched. A defect's structure is a minimum from a search about one site. It needn't be the lowest there, nor its charge the stable one. The cell has one defect for about 100 O, and a uniform background cancels any charge. Its O are matched to the perfect film's by the least movement, which also names any vacant site, and a distance from the defect is from the nearest of that site and its H. r²SCAN and LAK are meta-GGAs, and HSE06 is a screened hybrid. A quadrupole coupling, as NMR sees it, is C_Q = eQV_zz/h, where V_zz is the largest principal value in size of the electric field gradient at the nucleus, with the atoms at rest and no spin. η is that tensor's asymmetry, from 0 to 1, and near 1 the sign of C_Q means little. Q is 2.85783 for ²H, −25.58 for ¹⁷O, 772 for ¹¹⁵In, 107 for ⁷¹Ga and 122 for ⁶⁷Zn, in mb (Pyykkö, Mol. Phys. 116, 1328, 2018), the last good to 8%. The cores are frozen, so their polarisation is left out. The atoms described are any H, any hydroxyl's O, the nearest metal to any H on metal and, where electrons are trapped, the nearby metal or pair of metals whose spheres gain most s electrons in r²SCAN. Beside an H, those must also match the metals that hold the electrons in our DFT code. If that leaves no O or no metal, the most changed one is added, which is that within 4 Å whose 1s level the defect moves most, up or down. In, Ga and Zn count as bonded to O within 2.65, 2.35 and 2.5 Å, and to H within 2.45, 2.2 and 2.25, and H to O within 1.3.", "film's_making": "The film is modelled by 6 cubic, periodic and stoichiometric cells of 168 atoms, with no surface and no hydrogen of their own. A learned potential cooled each from a melt, at 10 K/ps from 1,900 to 700 K, at no pressure. 2 more of this film's cells were dropped for beginning to crystallise. r²SCAN relaxed the cells to zero pressure, though a cube keeps a shear stress of about 1 GPa, and aged them: it put a vacancy (neutral, and +2) or a proton at each O, or a hydride beside each metal atom, relaxed, undid that and relaxed again, and kept any form that was over 0.04 eV lower with no O–O or metal–metal bond. A wider search can still find lower ones. A sputtered or ALD film isn't made so, and its structure may differ.", "known_errors": "Against PySCF's r²SCAN with all electrons in 11 small molecules, the gradients at In, Ga and Zn were on average 10 to 12% too small with the usual potentials, and 2 to 4% with semicore ones, which free the next s and p shells. With either they were about 4% too small at O, and 3% too large at H. In four cells of amorphous InGaZnO₄, semicore potentials raised In's by 10%, Ga's by 9% and Zn's by 4%. No value here is corrected for that. In five defects' cells with the usual potentials, a cutoff of 600 eV or four k-points moved an element's in r²SCAN by under 1% on average. No larger cell was tried, and no second code has repeated a film.", "lab_check": "Against seven measured couplings of Zn, Ga and O in crystalline oxides and hydroxides, r²SCAN's median miss was 20%, which misses our bar of 15%, LAK's 20% and HSE06's 18%. r²SCAN's were 20 to 26% too small at three Ga, 43% at the one Zn, and up to 17% too large at three O. With semicore potentials, which we tried afterwards, its median miss was 18%. We found none at In or H, or in a film.", "series": "Quadrupole couplings: oxygen vacancies in amorphous In–Ga–Zn oxide (In:Ga:Zn = 4:2:3)", "cell": {"name": "cell 1, site 121", "atoms_with_no_defect": "In32 Ga16 Zn24 O96", "side_Å": 12.83, "film's_density_g/cm³": 6.04}, "charge": "0", "metals_about_the_vacant_site_in_the_perfect_film": "In2Ga2", "atoms_within_4_Å_of_the_defect_or_described_below,_by_their_numbers_in_this_cell,_xyz_in_Å": "the vacant site: 0.00 0.00 0.00; Ga 46: -1.19 0.83 -0.49; Ga 37: 1.51 1.15 0.02; O 125: -0.53 0.19 -2.14; O 165: 1.69 -0.21 1.52; In 17: 0.10 -1.75 -1.64; In 12: 0.08 -1.51 1.98; O 160: -1.67 -0.40 2.18; O 117: -0.09 -2.86 0.31; O 115: -2.99 0.08 -0.59; O 100: 1.34 2.38 -1.48; O 134: -1.61 2.66 -0.41; O 132: 3.17 0.45 -0.72; O 133: 2.08 -2.31 -1.18; O 123: 1.87 2.44 1.38; Zn 69: 0.44 1.53 -3.11; O 73: -1.99 -2.40 -1.64; Zn 66: -0.71 3.26 1.45; In 29: -3.39 -1.05 1.21; In 15: 1.57 1.30 3.22; Ga 42: 3.20 -1.03 -1.84; O 157: -0.36 2.27 3.09; Zn 56: 3.35 -1.19 1.70", "about_this_form": ["In r²SCAN this form's highest filled level lies over the conduction edge or within 0.3 eV of it, so in a larger cell the band may take its electrons."], "nuclei": [{"nucleus": "¹⁷O of atom 117", "is": "the most changed O within 4 Å", "neighbours_(and_how_many_O_each_metal_has)": "Zn at 2.04 Å (4 O), In at 2.16 Å (5 O), In at 2.25 Å (5 O), In at 2.27 Å (6 O)", "from_the_defect_Å": 2.88, "in_the_perfect_film": "Zn at 2.01 Å (4 O), In at 2.12 Å (5 O), In at 2.21 Å (6 O), In at 2.33 Å (6 O)", "moved_from_there_Å": 0.11, "in_the_perfect_film_in_r²SCAN": {"C_Q_MHz": 2.57, "η": 0.82}, "C_Q_MHz": {"r²SCAN": -2.03, "LAK": -1.94, "HSE06": -2.11}, "η": {"r²SCAN": 0.43, "LAK": 0.39, "HSE06": 0.45}}, {"nucleus": "⁷¹Ga of atom 46", "is": "a metal with a share of the trapped electrons", "neighbours": "O at 1.88, 1.89 and 1.95 Å; nearest metal Ga at 2.77 Å", "from_the_defect_Å": 1.53, "in_the_perfect_film": "O at 1.84, 1.84, 1.86 and 1.89 Å; nearest metal In at 2.99 Å", "moved_from_there_Å": 0.48, "s_electrons_gained_in_r²SCAN": 0.09, "in_the_perfect_film_in_r²SCAN": {"C_Q_MHz": -17.9, "η": 0.74}, "C_Q_MHz": {"r²SCAN": 16.1, "LAK": 16.9, "HSE06": 16.8}, "η": {"r²SCAN": 0.67, "LAK": 0.53, "HSE06": 0.58}}, {"nucleus": "⁷¹Ga of atom 37", "is": "a metal with a share of the trapped electrons", "neighbours": "O at 1.91, 1.95, 1.95 and 2.03 Å; nearest metal Ga at 2.77 Å", "from_the_defect_Å": 1.9, "in_the_perfect_film": "O at 1.89, 1.90, 1.92, 1.95 and 2.14 Å; nearest metal Ga at 3.19 Å", "moved_from_there_Å": 0.14, "s_electrons_gained_in_r²SCAN": 0.06, "in_the_perfect_film_in_r²SCAN": {"C_Q_MHz": 4.6, "η": 0.76}, "C_Q_MHz": {"r²SCAN": -10.0, "LAK": -9.4, "HSE06": -10.3}, "η": {"r²SCAN": 0.24, "LAK": 0.37, "HSE06": 0.26}}], "other_atoms_within_4_Å": {"columns": "the atom (and its neighbours), its distance from the defect in Å, C_Q in MHz in the perfect film in r²SCAN, the same here in r²SCAN, LAK and HSE06, and η here in r²SCAN", "rows": ["O 125 (InGaZn) 2.21 4.92 5.58 5.37 5.90 0.36", "O 165 (In2GaZn) 2.28 1.70 2.19 2.03 2.12 0.36", "In 17 (5 O, was 6 O) 2.40 183 -143 -143 -151 0.80", "In 12 (5 O) 2.49 78 -99 99 -104 0.99", "O 160 (In3) 2.77 6.19 4.66 4.38 5.06 0.05", "O 115 (InGa2Zn) 3.05 2.96 -3.27 -3.15 -3.29 0.55", "O 100 (InGaZn) 3.11 4.29 4.00 3.73 4.19 0.52", "O 134 (InGaZn2) 3.14 4.19 4.04 3.81 4.11 0.34", "O 132 (InGa2) 3.28 5.62 5.64 5.31 5.86 0.01", "O 133 (In2Ga) 3.33 4.91 5.24 4.89 5.47 0.28", "O 123 (InGa2) 3.37 -4.77 -4.49 -4.32 -4.58 0.77", "Zn 69 (4 O) 3.49 -26.2 -22.1 -22.5 -23.1 0.39", "O 73 (InGaZn2) 3.53 -2.00 -2.06 -1.98 -2.13 0.87", "Zn 66 (4 O) 3.64 -24.5 -24.3 -24.7 -24.9 0.66", "In 29 (5 O) 3.75 -150 -163 -163 -175 0.59", "In 15 (6 O) 3.81 -212 -245 -243 -257 0.25", "Ga 42 (4 O) 3.83 -7.4 -7.2 -7.2 -7.5 0.70", "O 157 (In2Zn2) 3.85 -2.02 -2.05 -1.95 -2.09 0.55", "Zn 56 (4 O) 3.94 25.8 21.8 22.3 22.4 0.63"]}, "run_times": ["r²SCAN ground state, with core levels and field gradients, in VASP, 2 runs (167 to 168 atoms): 425 to 565 s each on 16 vCPUs (AMD EPYC, Intel Xeon).", "LAK ground state, with core levels and field gradients, in VASP (167 atoms): 943 s on 16 vCPUs (AMD EPYC).", "HSE06 ground state, with core levels and field gradients, in VASP (167 atoms): 4,550 s on 16 vCPUs (AMD EPYC)."]}